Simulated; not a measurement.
{"material": "amorphous SiO₂/largely crystalline HfO₂ with an oxide layer of 50% Tm and 50% Y", "family": "dipole layers between amorphous silica and largely crystalline hafnia", "design": {"dopant": "Y", "codopant": "Tm", "share": 50}, "added_cations_1e14_per_cm2": {"Tm": 3.63, "Y": 3.63}, "method": "Learned potentials made this structure. NEP89 quenched the two films, and PET-MAD relaxed them, and then, with every mass set to 25 u, melted the middle of the stack at 5000 K, held it at 3200 K for 4.5 ps, cooled it to 1400 K in 9 ps and then to 100 K, and relaxed it. r²SCAN in our DFT code at 500 eV (PAW, Γ point, dipole correction) then relaxed it for up to 12 steps, towards 0.12 eV/Å. Atoms tagged 0 stayed where the potentials put them, and those tagged 2 moved as one body. The undoped stacks' and crystalline oxides' values were calculated beforehand in our DFT code, with the same PAW files. A threshold shift is the vacuum step of a blank, which is the same stack with a layer of HfO₂, less this stack's. The learned potential is poor for open 4f shells, so it melted Lu in place of Tm, and only the DFT relaxation tells the two apart. There Tm is trivalent, with its 4f electrons held in the core, so their levels are left out of the gap.", "check_against_measurements": "This method missed its check: for six elements, differences between mean shifts were 0.32 V off, where 0.25 was allowed and predicting no change gives 0.44. That supports a large change's direction, and not its size. The other quantities are unchecked. No measured shift was compared for Tm. Measured with Y alone, in other stacks: −0.14 V for 0.1 nm of its oxide, and −0.22 V for 0.7 nm (Zheng et al., IEEE Transactions on Electron Devices, 2022).", "limits": "There is no silicon channel, gate metal or fixed charge, and the layer was put at the interface by hand. The potentials have no explicit long-range electrostatics. PET-MAD's energies favour large dipoles more than r²SCAN's do, so it probably exaggerates differences between layers. The slab's free faces can set its gap. The melt's height is fixed by an assumed volume for each oxide, which the added thickness mostly repeats.", "note": "This is one small glass. Its step scatters from glass to glass by 0.6 to 1.2 V, depending on the layer, so only the mean of many is a prediction. A state's shares are as our DFT code divides it among the atoms, and another division would give other shares.", "caution": "Some of these results are doubtful; see the notes after them.", "zero_of_the_shifts": "The blank only adds HfO₂ to HfO₂, which should shift nothing, yet its vacuum step lies 0.26 ± 0.05 V from that of the stack with no layer, for an unknown cause. So the zero of these shifts is unsure by about that much, and those from the blank were mostly more negative than the measured ones.", "threshold_shift_of_all_cells_V": {"mean": -0.305, "standard_error": 0.077, "cells": 127, "mean_from_the_stack_with_no_layer": -0.043}, "r2SCAN": {"vacuum_step_hafnia_less_silica_eV": 0.656, "slab_gap_eV": 3.459, "highest_filled_state_shares": {"O": 0.96, "Si": 0.0, "Hf": 0.04, "Y": 0.0, "Tm": 0.0}, "lowest_empty_state_shares": {"O": 0.66, "Si": 0.27, "Hf": 0.0, "Y": 0.07, "Tm": 0.0}, "threshold_shift_V": -2.447, "largest_force_left_eV_per_angstrom": 0.104, "dopants": {"Tm": {"effective_coordination_number": 4.9, "oxygen_bond_angstrom": 2.199, "share_of_its_oxygens_on_Si": 0.44, "share_of_its_oxygens_on_Hf": 0.61}, "Y": {"effective_coordination_number": 4.6, "oxygen_bond_angstrom": 2.204, "share_of_its_oxygens_on_Si": 0.65, "share_of_its_oxygens_on_Hf": 0.4}}, "Si_O_Si_bridges": 39, "oxygens_on_one_Si": 18, "O_O_bonds": 0}, "structure_from_the_learned_potentials": {"cell_angstrom": [10.5, 10.5, 29.0], "elements": "O O Si O Si O Si O O O O Si O Si O O Si O O O O O O Si O O O O Si O O O Si Si Si O O Si O O Si O Si O O Si Si O O Si O Si Si O Si Si O O O O O O O O O O O Si O O Si Si Hf O O Hf O Hf Hf O O O O O O Hf O Hf O O O O O Hf Hf O Hf Hf O O Hf Hf O O Hf Hf Hf O O Hf O Hf O O O O O O Hf Hf O O O Hf O Hf O O O O O O O O O O O O Hf O O O Hf Hf O Y Y Tm O O O O O O O O Tm O O Y Tm Tm O Y", "tags": "11100011000100101010111111001111011110100100110001010000101110011011010122222211221222221121222212211121121121211122221212121121112111112112112111111111111111111111", "positions_angstrom": [[7.278, 2.584, 10.097], [3.298, 5.574, 9.878], [2.533, 1.702, 14.61], [10.055, 2.446, 8.864], [4.059, 4.326, 5.914], [10.076, 6.903, 7.706], [3.271, 5.704, 11.508], [1.319, 7.924, 15.258], [9.13, 8.247, 5.827], [6.52, 6.773, 7.669], [8.006, 0.011, 5.759], [5.287, 9.82, 10.618], [5.602, 4.932, 5.848], [1.937, 6.441, 5.606], [1.129, 7.752, 9.628], [5.473, 0.71, 6.497], [6.297, 5.48, 11.819], [7.048, 4.171, 7.901], [7.339, 6.682, 12.075], [9.766, 10.467, 7.612], [8.978, 0.54, 10.178], [5.611, 8.443, 9.806], [4.629, 0.511, 9.712], [3.287, 1.31, 9.34], [3.326, 2.952, 9.659], [9.506, 8.496, 11.791], [3.003, 5.303, 5.068], [2.064, 6.485, 7.232], [9.112, 8.372, 16.788], [1.862, 0.485, 15.452], [4.803, 6.104, 12.021], [2.417, 6.804, 12.321], [3.913, 1.186, 6.341], [8.701, 7.153, 11.286], [7.46, 4.079, 9.464], [6.41, 4.058, 12.598], [2.99, 4.298, 12.2], [9.46, 9.825, 6.122], [9.008, 4.592, 9.632], [7.665, 1.368, 7.954], [1.809, 9.397, 5.864], [8.082, 7.579, 9.73], [6.841, 5.403, 6.846], [6.835, 9.361, 7.873], [6.623, 0.09, 11.159], [10.422, 3.781, 9.688], [6.793, 7.977, 8.728], [0.389, 10.054, 5.338], [3.007, 0.001, 5.631], [7.367, 3.026, 13.436], [3.948, 2.685, 5.622], [2.854, 4.384, 8.871], [1.074, 7.456, 8.067], [0.328, 6.162, 5.301], [9.141, 1.09, 8.628], [9.542, 6.713, 6.179], [3.243, 0.902, 13.279], [3.537, 4.511, 7.395], [4.245, 9.48, 11.79], [8.097, 1.93, 12.407], [1.216, 4.375, 8.886], [3.166, 1.264, 7.786], [1.465, 8.93, 7.426], [1.617, 9.459, 12.458], [9.844, 2.293, 16.025], [2.218, 7.992, 5.102], [10.082, 7.352, 17.681], [7.686, 1.288, 11.0], [8.254, 5.712, 6.066], [2.035, 0.777, 10.202], [6.946, 0.243, 7.003], [3.146, 9.747, 12.968], [9.797, 8.928, 23.494], [2.793, 2.43, 21.926], [8.042, 4.834, 23.921], [8.046, 1.02, 22.406], [9.791, 2.432, 21.923], [4.544, 1.02, 22.409], [4.056, 3.901, 16.883], [2.179, 2.236, 17.931], [2.794, 7.678, 21.909], [1.045, 10.072, 23.926], [9.645, 9.938, 16.79], [8.048, 10.076, 23.927], [9.795, 5.151, 22.106], [6.296, 8.929, 23.498], [6.294, 10.405, 22.117], [1.047, 6.266, 22.389], [9.839, 1.514, 18.546], [4.553, 5.99, 20.307], [4.542, 10.076, 23.932], [1.293, 1.296, 20.342], [9.8, 7.678, 21.906], [2.796, 3.684, 23.507], [6.294, 3.687, 23.502], [8.043, 2.39, 23.878], [2.362, 3.062, 19.718], [9.793, 3.684, 23.505], [9.796, 10.405, 22.111], [4.545, 9.28, 16.736], [6.196, 1.961, 19.573], [7.063, 6.119, 16.161], [4.546, 2.388, 23.882], [6.03, 6.687, 17.831], [8.362, 0.024, 18.566], [1.045, 1.019, 22.405], [2.598, 9.088, 16.316], [4.998, 3.431, 18.828], [1.045, 7.63, 23.865], [9.744, 7.44, 19.75], [1.045, 4.828, 23.923], [9.462, 2.84, 19.96], [1.712, 10.006, 17.847], [0.578, 5.643, 14.42], [6.295, 5.152, 22.101], [8.048, 7.636, 23.86], [6.29, 2.431, 21.922], [2.797, 5.148, 22.109], [2.937, 6.687, 19.366], [8.046, 6.269, 22.387], [2.548, 7.395, 17.512], [4.546, 4.833, 23.923], [0.623, 3.909, 19.823], [2.795, 8.927, 23.497], [7.288, 1.807, 17.74], [5.613, 8.692, 18.207], [1.041, 2.385, 23.879], [2.803, 4.836, 18.464], [6.327, 10.372, 19.031], [8.083, 1.179, 20.328], [6.297, 7.681, 21.908], [5.935, 4.308, 16.398], [7.727, 8.683, 17.676], [4.348, 1.223, 20.241], [8.121, 6.398, 20.201], [8.517, 3.953, 14.094], [4.549, 7.635, 23.86], [4.022, 8.494, 19.418], [0.601, 1.136, 17.046], [2.795, 10.403, 22.113], [1.087, 6.69, 20.185], [3.161, 5.336, 15.796], [4.546, 6.267, 22.388], [7.954, 2.974, 16.234], [8.448, 4.806, 16.822], [2.237, 2.424, 11.807], [0.518, 9.532, 10.584], [6.362, 5.29, 19.49], [1.397, 2.579, 13.812], [7.655, 3.622, 19.758], [5.945, 6.499, 14.636], [6.796, 2.248, 14.69], [3.575, 2.526, 15.481], [6.459, 5.071, 10.243], [3.542, 8.894, 14.263], [0.338, 3.376, 11.194], [10.364, 4.203, 13.233], [9.805, 6.049, 11.854], [8.611, 7.508, 15.536], [2.773, 10.303, 19.719], [1.149, 6.12, 16.413], [0.541, 7.44, 13.262], [9.502, 9.326, 19.644], [3.947, 6.638, 14.232]]}, "structure_after_r2SCAN": {"cell_angstrom": [10.5, 10.5, 29.0], "elements": "O O Si O Si O Si O O O O Si O Si O O Si O O O O O O Si O O O O Si O O O Si Si Si O O Si O O Si O Si O O Si Si O O Si O Si Si O Si Si O O O O O O O O O O O Si O O Si Si Hf O O Hf O Hf Hf O O O O O O Hf O Hf O O O O O Hf Hf O Hf Hf O O Hf Hf O O Hf Hf Hf O O Hf O Hf O O O O O O Hf Hf O O O Hf O Hf O O O O O O O O O O O O Hf O O O Hf Hf O Y Y Tm O O O O O O O O Tm O O Y Tm Tm O Y", "tags": "11100011000100101010111111001111011110100100110001010000101110011011010122222211221222221121222212211121121121211122221212121121112111112112112111111111111111111111", "positions_angstrom": [[7.242, 2.603, 10.077], [3.281, 5.643, 9.83], [2.488, 1.842, 14.617], [10.055, 2.446, 8.864], [4.059, 4.326, 5.914], [10.076, 6.903, 7.706], [3.26, 5.792, 11.467], [1.11, 8.149, 15.255], [9.13, 8.247, 5.827], [6.52, 6.773, 7.669], [8.006, 0.011, 5.759], [5.284, 9.841, 10.628], [5.602, 4.932, 5.848], [1.937, 6.441, 5.606], [1.135, 7.764, 9.621], [5.473, 0.71, 6.497], [6.262, 5.558, 11.792], [7.048, 4.171, 7.901], [7.33, 6.739, 12.041], [9.766, 10.467, 7.612], [8.964, 0.574, 10.186], [5.608, 8.466, 9.804], [4.626, 0.532, 9.716], [3.297, 1.348, 9.341], [3.348, 2.991, 9.639], [9.505, 8.546, 11.733], [3.003, 5.303, 5.068], [2.064, 6.485, 7.232], [8.912, 8.659, 16.811], [1.736, 0.681, 15.45], [4.783, 6.221, 11.955], [2.381, 6.867, 12.286], [3.913, 1.186, 6.341], [8.701, 7.189, 11.26], [7.445, 4.102, 9.47], [6.301, 4.118, 12.544], [3.013, 4.368, 12.132], [9.46, 9.825, 6.122], [9.0, 4.593, 9.616], [7.665, 1.368, 7.954], [1.809, 9.397, 5.864], [8.091, 7.598, 9.697], [6.841, 5.403, 6.846], [6.835, 9.361, 7.873], [6.626, 0.106, 11.148], [10.412, 3.788, 9.687], [6.793, 7.977, 8.728], [0.389, 10.054, 5.338], [3.007, 0.001, 5.631], [7.271, 3.122, 13.409], [3.948, 2.685, 5.622], [2.849, 4.414, 8.872], [1.074, 7.456, 8.067], [0.328, 6.162, 5.301], [9.141, 1.09, 8.628], [9.542, 6.713, 6.179], [3.205, 0.99, 13.302], [3.537, 4.511, 7.395], [4.245, 9.542, 11.818], [8.024, 2.002, 12.407], [1.21, 4.38, 8.881], [3.166, 1.264, 7.786], [1.465, 8.93, 7.426], [1.608, 9.555, 12.405], [9.711, 2.5, 15.936], [2.218, 7.992, 5.102], [9.88, 7.633, 17.695], [7.663, 1.327, 11.003], [8.254, 5.712, 6.066], [2.032, 0.837, 10.19], [6.946, 0.243, 7.003], [3.118, 9.842, 12.969], [9.56, 9.363, 23.488], [2.556, 2.865, 21.919], [7.805, 5.269, 23.914], [7.809, 1.455, 22.399], [9.555, 2.868, 21.916], [4.307, 1.455, 22.402], [3.885, 4.104, 16.891], [2.014, 2.588, 17.835], [2.557, 8.113, 21.902], [0.808, 10.507, 23.92], [9.479, 10.211, 16.791], [7.811, 10.512, 23.92], [9.559, 5.586, 22.1], [6.059, 9.364, 23.492], [6.057, 10.84, 22.11], [0.81, 6.701, 22.382], [9.652, 1.844, 18.492], [4.322, 6.344, 20.308], [4.305, 10.511, 23.925], [1.089, 1.643, 20.3], [9.563, 8.114, 21.9], [2.559, 4.119, 23.5], [6.058, 4.122, 23.496], [7.806, 2.826, 23.871], [2.187, 3.354, 19.682], [9.557, 4.12, 23.498], [9.56, 10.84, 22.104], [4.399, 9.497, 16.69], [5.99, 2.259, 19.553], [6.914, 6.317, 16.157], [4.31, 2.824, 23.876], [5.891, 6.961, 17.811], [8.175, 0.344, 18.568], [0.808, 1.454, 22.398], [2.435, 9.296, 16.333], [4.775, 3.73, 18.837], [0.808, 8.065, 23.858], [9.519, 7.809, 19.757], [0.809, 5.263, 23.916], [9.282, 3.171, 19.922], [1.594, 10.294, 17.859], [0.488, 5.791, 14.405], [6.058, 5.587, 22.094], [7.811, 8.071, 23.853], [6.054, 2.866, 21.915], [2.56, 5.584, 22.102], [2.706, 6.967, 19.352], [7.809, 6.704, 22.38], [2.335, 7.631, 17.486], [4.31, 5.268, 23.916], [0.443, 4.23, 19.796], [2.558, 9.362, 23.49], [7.112, 2.098, 17.728], [5.435, 8.972, 18.2], [0.804, 2.82, 23.873], [2.605, 5.135, 18.45], [6.111, 10.684, 19.01], [7.879, 1.524, 20.307], [6.06, 8.117, 21.901], [5.787, 4.506, 16.414], [7.562, 8.996, 17.738], [4.1, 1.559, 20.223], [7.873, 6.795, 20.2], [8.402, 4.093, 14.014], [4.312, 8.07, 23.853], [3.813, 8.78, 19.358], [0.454, 1.394, 17.051], [2.558, 10.838, 22.106], [0.864, 7.074, 20.179], [3.011, 5.54, 15.801], [4.309, 6.703, 22.381], [7.82, 3.187, 16.199], [8.361, 5.036, 16.696], [2.233, 2.499, 11.8], [0.542, 9.577, 10.54], [6.15, 5.615, 19.548], [1.384, 2.716, 13.778], [7.47, 3.948, 19.706], [5.869, 6.596, 14.557], [6.686, 2.374, 14.674], [3.523, 2.692, 15.463], [6.457, 5.127, 10.217], [3.422, 8.963, 14.265], [0.316, 3.4, 11.195], [10.307, 4.288, 13.249], [9.792, 6.09, 11.819], [8.368, 7.788, 15.584], [2.565, 10.545, 19.803], [0.94, 6.342, 16.422], [0.515, 7.569, 13.247], [9.371, 9.701, 19.643], [3.874, 6.734, 14.218]]}, "notes_on_the_results": {"known_limit": "Where our DFT code holds a lanthanide's 4f shell in the core, it uses pslibrary's PAW files with an added f projector. That projector was set by agreement with VASP, so a repeat in VASP isn't wholly independent. "}, "run_times": ["melt and quench of 2 cells with the learned potential PET-MAD, 64 runs (164 atoms): 2,358 to 5,002 s each on 4 vCPUs (AMD EPYC, Intel Xeon).", "r²SCAN relaxation in our DFT code, 128 runs (164 atoms): 153 to 1,364 s each on 16 vCPUs (AMD EPYC, Intel Xeon).", "HSE06 single point in our DFT code, 4 runs (164 atoms): 832 to 1,126 s each on 16 vCPUs (AMD EPYC, Intel Xeon)."]}